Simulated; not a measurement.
{"formula": "K2NaCu2Cl6", "space_group": "C2/m", "property": "relaxed structure and formation energy", "method": {"name": "r²SCAN+rVV10", "program": "dft"}, "notes": ["A learned potential took the relaxation's first steps, and DFT finished it. No distortion of lower symmetry was looked for, except any that an order of spins or orbitals brings, so the crystal may be unstable against one.", "The hull is built from a list of measured and predicted phases of these elements, in the same method. Most of those were relaxed by a learned potential and then loosely by DFT, which in a few left the potential's cell as it was.", "In our tests the cohesive energies of 22 transition metals missed by 0.4 eV per atom on average, and a compound carries its elements' errors in proportion.", "The states at the Fermi level are averaged over about 0.1 eV.", "A label such as Cl1 counts that element's sites, in the structure's order.", "The formation energy is relative to bcc K, bcc Na, fcc Cu and Cl₂ molecules.", "Our list of phases has no other structure of this formula, so none was compared.", "r²SCAN binds monovalent Cu in halides too weakly against divalent Cu and the metal, by 0.3 to 0.5 eV for each Cu atom in our tests against measurement. So it makes the real CuCl, CuBr and CuI unstable, and halides with less Cu too stable.", "Without a U, r²SCAN+rVV10 can turn an insulating oxide or halide with moments into a metal.", "r²SCAN+rVV10 can give a metal moments that are too large, or that the real one lacks, and can choose the wrong order."], "caution": "Some of these results are doubtful; see the notes after them.", "values": {"formation_energy_eV_per_atom": -1.518, "energy_above_hull_meV_per_atom": 56, "cohesive_energy_eV_per_atom": 3.26, "band_gap_eV": 0.0, "states_at_fermi_level_per_eV_per_atom": 0.52, "unenhanced_sommerfeld_coefficient_mJ_per_K2_per_mol_of_atoms": 1.23, "density_g_per_cm3": 2.58, "volume_Å3_per_atom": 25.77, "magnetic_order": "ferromagnetic", "kind_of_order_is_decided_in_this_method": false, "net_moment_μB_per_formula_unit": 1.0, "dimensions_of_bonding": 3, "is_polar": false, "nearest_neighbours_Å": {"Cu–Cl": 2.17, "Na–Cl": 2.73, "K–Cl": 3.11}, "neighbours": {"K": "9 Cl (5 at 3.11 to 3.24 and 4 at 3.65 to 3.92 Å) and 1 Cu at 3.86 Å [1 more Cl at 4.32 Å]", "Na": "6 Cl (4 at 2.73 and 2 at 2.77 Å) [NaCl₆ octahedron, angles 80 to 100°]", "Cu": "3 Cl (1 at 2.17 and 2 at 2.19 Å) and 1 Cu at 2.83 Å [CuCl₃, with angles of 105 and 126°]", "Cl1": "1 Cu at 2.17 Å, 1 Na at 2.77 Å and 3 K (1 at 3.11 and 2 at 3.65 Å)", "Cl2": "1 Cu at 2.19 Å, 1 Na at 2.73 Å and 3 K (1 at 3.12, 1 at 3.24 and 1 at 3.92 Å)"}, "lowest_mixture_of_other_formulas": [{"formula": "K2Cu2Cl5", "space_group": "Ima2", "share_of_atoms": 0.818, "formation_energy_eV_per_atom": -1.447, "structure_is_from": "Alexandria"}, {"formula": "NaCl", "space_group": "Fm-3m", "share_of_atoms": 0.182, "formation_energy_eV_per_atom": -2.147, "structure_is_from": "the Materials Project"}], "energy_above_that_mixture_meV_per_atom": 56}, "structure": {"cell": {"a": 12.478, "b": 6.977, "c": 7.415, "beta": 118.58}, "sites": [["K", "4i", 0.2238, 0, 0.7005], ["Na", "2a", 0, 0, 0], ["Cu", "4i", 0.4469, 0, 0.2831], ["Cl", "4i", 0.249, 0, 0.1387], ["Cl", "8j", 0.0623, 0.251, 0.3168]], "relaxed_in": "r²SCAN+rVV10", "before_relaxation": {"source": "a calculated one from the Alexandria database", "space_group": "C2/m", "cell": {"a": 12.604, "b": 7.139, "c": 7.869, "beta": 117.85}, "sites": [["K", "4i", 0.2131, 0, 0.6857], ["Na", "2a", 0, 0, 0], ["Cu", "4i", 0.447, 0, 0.2484], ["Cl", "4i", 0.2519, 0, 0.114], ["Cl", "8j", 0.0644, 0.2514, 0.3078]]}}, "notes_on_the_results": {"notes": ["Through its 6 Cl, Na shares corners with 6 Cu. Through its 3 Cl, Cu shares corners with 3 Na. That count leaves out K.", "The magnetic order is undecided, since the lowest states are too close to rank with confidence.", "Its Fermi level lies about 0.2 eV above a gap of about 0.4 eV, with 1 electron between them for every 11 atoms, and about 0.2 eV below a gap of about 3.1 eV, with 1 hole between them for every 11 atoms."], "on_the_method": {"known_error": "On compounds with a large volume per atom in our tests, it missed measured formation enthalpies by 0.06 eV per atom and volumes by 1.7% on average. Its competing phases and elements may have used any of our builds. Put on one zero, their energies agreed within 0.13 meV per atom in nine of ten, but about one magnetic run in fifty ended in another state."}}, "run_times": {"relaxation_and_ground_state": ["The learned potential PET-MAD, first guess at the structure, which DFT may not use (11 atoms): 11 s on 4 vCPUs (AMD EPYC).", "r²SCAN+rVV10 single point, 2 runs (11 atoms): 9 s (72 k-points, light settings) and 10 s (36 k-points, spin-polarised) on 4 vCPUs.", "r²SCAN+rVV10 single point, 20 runs (spin-polarised): from 4 s (11 atoms, 100 k-points, light settings) to 60 s (44 atoms, 32 k-points, light settings) on 16 vCPUs, summing to 4.9 min.", "r²SCAN+rVV10 relaxation (11 atoms, 135 k-points, spin-polarised, 7 steps): 17 s on 16 vCPUs (AMD EPYC).", "r²SCAN+rVV10 single point with band energies, 2 runs (11 atoms, 336 k-points, spin-polarised): 9 s (bands at 21 k-points) and 44 s (bands at 226 k-points) on 16 vCPUs.", "Together these used 99 vCPU-minutes."]}}